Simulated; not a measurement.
{"formula": "PtGa2", "space_group": "Fm-3m", "property": "surface energy and work function", "of": {"face": "(1 0 0)", "terminations": ["2 Ga, with Pt at 1.48 Å beneath it as cut", "Pt, with 2 Ga at 1.48 Å beneath it as cut"]}, "method": {"name": "r²SCAN on a slab", "program": "dft", "known_error": "In our r²SCAN tests, work functions were 0.2 eV too low on average and up to 0.7 (37 faces of 16 crystals), and five elements' mean surface energies within 21% of measurement; compounds' are untested."}, "notes": ["The surface stress is rough: in our test on one face of a metal, it went from 0.8 to 1.9 N/m with the mesh and the thickness.", "The cut breaks 22.7 Pt–Ga (2.57 Å) and 11.4 Ga–Ga (2.97 Å) bonds per nm², for the two new faces together.", "The slab's two sides differ, so its energy and stress are their means, and any pair of numbers is in the order of the terminations.", "The slab is bare and stoichiometric. A learned potential (PET-OMat) chose its cut and starting positions, from which r²SCAN relaxed it, with its middle held. A reconstruction may have been missed, and no other thickness was tried.", "The values leave out spin–orbit coupling."], "structure": {"cell": {"a": 5.935}, "sites": [["Pt", "4a", 0, 0, 0], ["Ga", "8c", 0.25, 0.25, 0.25]], "relaxed_in": "r²SCAN", "starting_structure": "a measured one from the Crystallography Open Database", "slab": {"atoms": 30, "thickness_A": 14.8, "surface_cell": {"a": 5.93, "b": 5.93, "gamma": 90.0}}}, "values": {"mean_surface_energy_J_per_m2": 1.41, "work_function_eV": [3.82, 4.6], "mean_tensile_surface_stress_averaged_over_directions_N_per_m": 0.2, "outer_atoms_move_out_from_slab_middle_A": [{"Ga": -0.22}, {"Pt": -0.2}]}, "ground_state": {"method": "r²SCAN", "program": "dft", "energy_above_hull_meV_per_atom": 0, "magnetic_order": "none"}, "notes_on_the_results": {"notes": ["Relaxing forms new Ga–Ga bonds of 2.60 Å in place of severed ones, and doubles the face's cell.", "Another cut of this face gives 1.36 J/m².", "Another cut of this face gives 1.49 J/m²."]}, "run_times": {"this_property": ["The learned potential PET-OMat, first guess at the structure, which DFT may not use (3 atoms): 11 s on 4 vCPUs (Intel Xeon).", "The learned potential PET-OMat, screening and relaxations of candidate slabs, 3 runs (at most 112 atoms): from 26 s (1 face) to 95 s (7 faces) on 16 vCPUs, summing to 2.5 min.", "r²SCAN relaxation in a fixed cell (15 atoms, 81 k-points, cell with vacuum, 5 steps): 14 s on 4 vCPUs (Intel Xeon 6975P-C).", "r²SCAN relaxation in a fixed cell, 5 runs (cell with vacuum): from 21 s (21 atoms, 63 k-points, 4 steps) to 85 s (42 atoms, 36 k-points, 6 steps) on 16 vCPUs (AMD EPYC), summing to 3.7 min.", "r²SCAN single point, 5 runs: from 12 s (15 atoms, 169 k-points, cell with vacuum) to 74 s (6 atoms, 2,002 k-points) on 4 vCPUs, summing to 3.4 min.", "r²SCAN single point, 6 runs: from 25 s (21 atoms, 130 k-points, cell with vacuum) to 64 s (42 atoms, 65 k-points, cell with vacuum) on 16 vCPUs (AMD EPYC), summing to 4.5 min.", "Together these used 3.1 vCPU-hours.", "These runs were for 6 cuts of its faces together."]}}